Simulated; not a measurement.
{"formula": "BaThBr6", "space_group": "Pmma", "property": "point defect", "of": {"defect": "interstitial H"}, "method": {"name": "DD-RSH-CAM supercell at one k-point, with the atoms held where r²SCAN+rVV10 left them after a search in PBEsol, and corrected for its size", "program": "VASP 6.6.1, with our DFT code for the band gap and the permittivities, and pydefect 0.10.1 for the correction", "known_error": "Hydrogen's levels were 0.13 eV from measured ones on average in eight semiconductors, though in wide gaps it came out deep where a shallow state is also seen."}, "notes": ["Charges from +1 to −1 were calculated, in a supercell of 48 atoms whose images lie 10.5 Å apart. There, at one mean-value k-point, away from Γ, VASP relaxed eleven defect structures with PBEsol, and then, with r²SCAN+rVV10, the best at each charge that the defect held. A relaxation stops, often at its first step in the second functional, once it is predicted to gain under 4 meV more in the first or 8 meV in the second, and that gain is counted. One that runs out of steps may have up to 50 meV left. The size correction (after Kumagai and Oba) uses a static permittivity of 7.4 to 14.3 by axis.", "Only its likeliest places were calculated, so a lower one may have been missed. Only the nearest neighbours are listed, so longer bonds may be left out.", "The remaining notes are on the crystal's structure and ground state.", "The gap of a halide in r²SCAN+rVV10 is typically 25 to 35% too narrow, by our tests.", "With spin–orbit coupling a gap in r²SCAN+rVV10 is usually too narrow, so it needn't be nearer the real one than the gap without."], "caution": "Some of these results are doubtful; see the notes after them.", "values": {"host_band_gap_eV": 5.07, "stable_charges": [1, -1], "transition_levels": [{"charges": "+1/-1", "above_valence_band_eV": 2.92, "below_conduction_band_eV": 2.15}]}, "structure": {"cell": {"a": 9.434, "b": 4.545, "c": 11.584}, "sites": [["Ba", "2e", 0.25, 0, 0.2472], ["Th", "2f", 0.25, 0.5, 0.7682], ["Br", "2e", 0.25, 0, 0.5899], ["Br", "2f", 0.25, 0.5, 0.0405], ["Br", "4i", 0.0717, 0, 0.8622], ["Br", "4j", 0.0366, 0.5, 0.3497]], "relaxed_in": "r²SCAN+rVV10", "starting_structure": "a calculated one from the Materials Project"}, "ground_state": {"method": "r²SCAN+rVV10", "program": "our DFT code", "energy_above_hull_meV_per_atom": 45, "magnetic_order": "none"}, "notes_on_the_results": {"notes": ["VASP then ran DD-RSH-CAM on three of the defect's structures and on the perfect cell, with the atoms held. Those are the states that were stable in r²SCAN or might become so, and the hybrid hasn't tested any other charge. The valence-band top is the perfect cell's highest level, moved by r²SCAN's step from its k-point to the true top, and the gap of 5.1 eV is DD-RSH-CAM's by our DFT code. These values leave out spin–orbit coupling, which narrows the ground state's gap by 0.17 eV. DD-RSH-CAM's share of exact exchange falls from 100% at short range to 24% at long range, which is the inverse of the crystal's electronic permittivity, and is half way between at 0.4 Å. Where a band edge is made of f levels, DD-RSH-CAM's gap can be far too wide. In our tests of CeO₂ and ThO₂, whose f shells are empty, it is 5.0 and 7.3 eV, where HSE06 gives 3.6 and 6.1.", "As the Fermi level rises through the gap, the defect's charge goes from +1 to −1. (+1/−1) lies 2.92 eV above the valence-band top and 2.15 eV below the conduction-band bottom. It takes more than one electron at once (negative U), and there the charge 0 lies 0.95 eV higher.", "Counting from the valence-band top, the study from r²SCAN+rVV10's energies, in HSE06's gap of 4.0 eV, has (+1/−1) at 2.27 eV. That puts (+1/−1) 1.73 eV below HSE06's conduction-band bottom.", "At a charge of +1, it has 1 Br at 1.48 Å. At a charge of −1, it has 1 Th at 2.02 Å.", "Much of the conduction-band bottom lies on Th, whose 5f levels r²SCAN+rVV10 misplaces, so the defect's levels are less sure than usual."]}, "run_times": {"this_property": ["Our DFT code, r²SCAN DFPT permittivity and Born charges with their ground state (16 atoms, 20 k-points, further k-points of its own for the field's response): 22 s on 16 vCPUs (AMD EPYC).", "Our DFT code, RPA@r²SCAN dielectric matrix at one q-point with its ground state (16 atoms, 2 k-points, 2,072 empty bands, 150 eV screening cutoff): 2.1 min on 16 vCPUs (Intel Xeon).", "Our DFT code, DD-RSH-CAM single point (16 atoms, 20 k-points): 3.5 min on 16 vCPUs (Intel Xeon).", "Our DFT code, DD-RSH-CAM's screened stand-in single point with band energies (16 atoms, 20 k-points, bands at 2 k-points): 4.2 min on 16 vCPUs (Intel Xeon).", "Our DFT code, r²SCAN single point, 2 runs (16 atoms): 12 s (20 k-points) and 25 s (84 k-points) on 4 vCPUs (AMD EPYC).", "Our DFT code, r²SCAN single point with band energies, 2 runs (16 atoms, 20 k-points): 8 s (bands at 26 k-points) and 18 s (bands at 55 k-points) on 16 vCPUs (AMD EPYC).", "Our DFT code, HSE06 single point with band energies (16 atoms, 20 k-points, bands at 2 k-points): 3.4 min on 16 vCPUs (Intel Xeon).", "Our DFT code, r²SCAN single point with band energies (16 atoms, 63 k-points, bands at 4 k-points): 12 s on 4 vCPUs (Intel Xeon).", "Our DFT code, r²SCAN DFPT Γ-point phonons, permittivity and Born charges with their ground state (16 atoms, 20 k-points, further k-points of its own for the field's response): 46 s on 16 vCPUs (Intel Xeon).", "pydefect, finite-size charge corrections, 13 runs: 2 to 3 s each on 4 vCPUs, summing to 28 s.", "Its runs, timed or not, include those on the perfect crystal, and the semilocal search for the defect's structures."]}}